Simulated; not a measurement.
{"step": "CH2CH(O)CHCH* + O* → CH2CH(O)CHC* + OH*", "face": "Ir(111)", "about": "Part of a network of reactions for the thermal atomic layer deposition of Ir on itself. The slab was cut from the crystal at rev-vdW-DF2's lattice (a = 3.859 Å), and is 11.1 Å thick, with its lowest 67% of atoms held. In rev-vdW-DF2's tests of this slab with Cl, CO and an adatom, a finer k-mesh than the energies' moved an energy of adsorption by up to 0.02 eV (1.0%), a wider cell (where the site was the same) by 0.05 eV (2.3%), and more held layers by 0.06 eV (2.9%), where the percentages are of those energies' mean size.", "method": "Plane-wave PAW DFT in our DFT code. rev-vdW-DF2 made the structures and vibrations, from starts that learned potentials proposed, and r²SCAN+rVV10, optB88-vdW and RPBE are single points on those structures. optB88-vdW is close kin to rev-vdW-DF2, so their agreement shows little, and RPBE has no dispersion, so it binds large fragments too weakly. A star marks what is adsorbed. Each fragment is alone in its cell on a clean face, where a film that grows is crowded and rough. Energies are electronic, with no zero-point energy unless they say so. The slab is Ir96, with its lowest 64 atoms held, in a cell of 1.03 nm² by 27.5 Å, with a dipole correction. Its k-mesh is 2×2 shifted for structures and 3×3 shifted for energies, which are extrapolated from a Gaussian smearing of 0.2 eV. Each energy had a search for lower electronic states. rev-vdW-DF2's also tested for a magnet, and the other methods have spin only where it found one. Wavenumbers are with the slab held still, so by the reduced mass the stretch of a bond to one of its atoms is too low, by up to about half where that atom is much the lighter. Reactants and products are each at their lowest found, and apart, from runs that aren't among those timed here. Atoms count as bonded within 1.22 times the sum of their covalent radii plus 0.1 Å, and hollows of different stacking aren't told apart.", "search": "The learned potential PET-MAD began 18 scans and 40 guesses with the bonds half made, and refined the lowest, which it also tried at 24 other places. Another learned potential climbed from 32 copies of the lowest tops. DFT tried 3 of the lowest paths, and a lower one may exist. Moves between sites and conformers are taken to be faster than the step. One calculator jumped between all these structures, which is the likely cause of any warning on its trajectory's energy.", "known_errors": ["Against 15 barriers of small molecules on Ru, Rh, Ir and NiAl, derived from measurements (three are those of functionals that match molecular beams, one of them RPBE), the mean absolute error was 0.41 eV (46% of the mean size) in rev-vdW-DF2, 0.50 (55%) in r²SCAN+rVV10, 0.35 (39%) in optB88-vdW and 0.16 (18%) in RPBE. On average rev-vdW-DF2 put the 7 from the gas 0.56 eV (77%) too low, the 5 splittings on the surface 0.29 eV (31%) too low and the 3 recombinations 0.28 eV (22%) too high. In rev-vdW-DF2, 29 differences between them of over 0.2 eV (0.87 on average) were 58% off, and 86% had the right sign. So rev-vdW-DF2 missed our pass mark (0.2 eV and 25%, with differences under 50% off and 85% right in sign). RPBE met it. Trends between faces are barely tested. No measured case had a halogen, a precursor or a large ligand, or was on Mo or a silicide.", "A random 162 steps were searched again on PET-MAD alone, about three times as hard and from another seed. In rev-vdW-DF2 its top was over 0.1 eV lower (about 14% of a typical barrier) in 24, and that much higher in 11. Only 10 of the lower ones were converged saddles that lead to the products, and those were at most 0.5 eV lower.", "As a test of the program alone, VASP made r²SCAN+rVV10 single points on the same structures for 1099 steps of smaller fragments without spin. Its barriers differed from our DFT code's by a mean 0.004 eV (0.6% of their mean size), and by at most 0.03."], "outcome": "The top is a saddle that was converged on DFT's forces, with a negative curvature along its mode. DFT relaxations from its two sides gave the structures before and after it. Those could stop at 0.05 eV/Å, so either may be a shelf and no true minimum.", "top_above_the_reactants_eV": {"rev-vdW-DF2": 1.19, "r²SCAN+rVV10": 1.29, "optB88-vdW": 1.23, "RPBE": 1.2, "range": "0.10 eV, 8% of their mean size (0.10 eV without RPBE)"}, "reaction_energy_eV": {"rev-vdW-DF2": -0.13, "r²SCAN+rVV10": -0.15, "optB88-vdW": -0.11, "RPBE": -0.17, "range": "0.06 eV, 43% of their mean size (0.04 eV without RPBE)", "signs": "agree"}, "rates": {"about": "By transition-state theory, at kT/h over the highest in free energy of the top and the two sides, with no tunnelling, diffusion or count of equivalent paths. Where two fragments meet, a constant is per site, and is to be multiplied by both coverages. The adsorbate's atoms vibrate harmonically on a rigid slab, with imaginary modes and those under 50 cm⁻¹ raised to that, which understates the entropy of what is loosely bound.", "°C": [200, 300, 400], "forward": {"rev-vdW-DF2_zero_point_change_to_the_top_eV": -0.14, "rev-vdW-DF2_prefactor_over_the_top_at_300_°C_per_s": "9.0e+12", "log10_rate_constant_per_s": {"rev-vdW-DF2": [1.8, 3.8, 5.2], "r²SCAN+rVV10": [0.7, 2.9, 4.4], "optB88-vdW": [1.3, 3.4, 4.8], "RPBE": [1.6, 3.6, 5.1], "range": [1.1, 0.9, 0.8], "range_without_RPBE": [1.1, 0.9, 0.8]}}, "backward": {"rev-vdW-DF2_zero_point_change_to_the_top_eV": -0.16, "rev-vdW-DF2_prefactor_over_the_top_at_300_°C_per_s": "6.2e+12", "log10_rate_constant_per_s": {"rev-vdW-DF2": [0.5, 2.7, 4.2], "r²SCAN+rVV10": [-0.8, 1.6, 3.3], "optB88-vdW": [0.2, 2.4, 4.0], "RPBE": [-0.1, 2.2, 3.8], "range": [1.3, 1.1, 0.9], "range_without_RPBE": [1.3, 1.1, 0.9]}}}, "in_rev-vdW-DF2": {"apart": {"CH2CH(O)CHCH*": "C to 2 Ir; C to 1 Ir (×2); O to 1 Ir", "O*": "O to 3 Ir", "CH2CH(O)CHC*": "C to 3 Ir; C to 1 Ir (×2); O to 1 Ir", "OH*": "O to 2 Ir"}, "along_the_path": {"before": {"eV_against_the_top_on_the_structures_mesh": -1.05, "parting_C1–H2_Å": 1.1, "forming_H2–O11_Å": 2.27, "bonded": "C to 2 Ir; C to 1 Ir (×2); O to 1 Ir; O to 3 Ir"}, "top": {"eV_against_the_top_on_the_structures_mesh": 0.0, "parting_C1–H2_Å": 1.36, "forming_H2–O11_Å": 1.31, "bonded": "C to 3 Ir; C to 1 Ir (×2); O to 1 Ir; O to 2 Ir"}, "after": {"eV_against_the_top_on_the_structures_mesh": -0.9, "parting_C1–H2_Å": 2.33, "forming_H2–O11_Å": 0.98, "bonded": "C to 3 Ir; C to 1 Ir (×2); O to 1 Ir; O to 2 Ir"}}, "at_the_top": {"bonds_to_the_slab_Å": {"C1–Ir(s)": [2.01, 2.25, 2.25], "C3–Ir(s)": [2.12], "C7–Ir(s)": [2.13], "O10–Ir(s)": [1.97], "O11–Ir(s)": [2.04, 2.15]}, "own_bonds_Å": {"C1–H2": 1.36, "C1–C3": 1.45, "C3–C5": 1.54, "C5–C7": 1.54, "C5–O10": 1.4}, "bader_charge_e": -1.34, "bader_charges_e": {"C1": -0.46, "C3": -0.09, "C5": 0.56, "C7": -0.12, "O10": -0.91, "O11": -0.82}, "work_function_eV": {"clean": 5.75, "with_it": 5.23}, "d_band_centre_of_the_bonded_atoms_when_clean_eV": -2.13, "largest_move_of_a_slab_atom_Å": 0.14, "wavenumbers_cm-1": "1589i 160 170 224 259 326 356 413 427 472 489 491 508 591 706 725 805 883 912 938 973 1066 1089 1127 1197 1229 1281 1348 1375 2830 2935 2989 2993", "structure_Å": "C1 0.00 0.00 1.50; H2 1.28 -0.11 1.96; C3 -1.13 0.67 2.10; H4 -0.90 1.56 2.70; C5 -2.43 -0.02 2.56; H6 -2.38 -0.16 3.66; C7 -3.66 0.86 2.23; H8 -4.55 0.40 2.67; H9 -3.53 1.87 2.64; O10 -2.59 -1.31 2.02; O11 2.53 -0.06 1.59; Ir(s) 1.42 1.05 0.11; Ir(s) 0.06 -1.41 0.06; Ir(s) -1.32 1.07 0.02; Ir(s) -4.02 1.02 0.13; Ir(s) -2.69 -1.38 0.05; Ir(s) 2.81 -1.39 0.08"}}, "run_times": ["a search for a fragment's poses with the learned potential PET-MAD (106 atoms): 585 s on 16 vCPUs (AMD EPYC).", "a search for a step's saddles with the learned potential PET-MAD (107 atoms): 1,859 s on 16 vCPUs (Intel Xeon).", "rev-vdW-DF2 search for a saddle and its ends in our DFT code, with the learned potential PET-MAD choosing the steps (107 atoms): 1,196 s on 16 vCPUs (Intel Xeon).", "rev-vdW-DF2 relaxation of a slab in our DFT code (96 atoms): 58 s on 16 vCPUs (AMD EPYC).", "rev-vdW-DF2 single point on a slab in our DFT code, with a search for lower electronic states, 3 runs (96 to 107 atoms): 30 to 1,178 s each on 16 vCPUs (AMD EPYC, Intel Xeon).", "r²SCAN+rVV10 single point on a slab in our DFT code, with a search for lower electronic states, 2 runs (96 to 107 atoms): 206 to 314 s each on 16 vCPUs (AMD EPYC, Intel Xeon).", "optB88-vdW single point on a slab in our DFT code, with a search for lower electronic states, 2 runs (96 to 107 atoms): 52 to 135 s each on 16 vCPUs (AMD EPYC, Intel Xeon).", "RPBE single point on a slab in our DFT code, with a search for lower electronic states, 2 runs (96 to 107 atoms): 39 to 59 s each on 16 vCPUs (AMD EPYC).", "searches for saddles and their ends with a learned potential, and not DFT (107 atoms): 15 s on one shared H100.", "rev-vdW-DF2 force constants of an adsorbate by finite differences in our DFT code, 2 runs (107 atoms): 691 to 2,601 s each on 16 vCPUs (AMD EPYC, Intel Xeon)."]}